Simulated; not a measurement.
{"formula": "Ba2LaIn2Bi4", "space_group": "C2/m", "property": "optical response and colour of a metal", "method": {"name": "r²SCAN+rVV10", "program": "dft", "known_error": "In our tests on 21 metals, its reflectance near 633 nm missed the measured one by 4 percentage points in the median, but by 19 to 28 in copper, TiN and AuAl₂, and in an earlier test by 38 in VN."}, "notes": ["The spectrum is that of independent particles, without local fields or spin–orbit coupling. The free electrons' damping isn't calculated, but taken as 0.1 eV. The transitions between bands are smeared by 0.1 eV, and their lifetimes, which would smooth peaks and dips, are left out.", "A reflectance is a flat surface's at normal incidence, and the colour is that of its mirror reflection in daylight. They and ε are means over polarisations. The film is free-standing and has that mean ε, and the sunlight is AM1.5G. The sphere is far smaller than the wavelength, and a value for a range is a mean over photon energy.", "r²SCAN+rVV10 misplaces the f levels of La, so the transitions from or to them are unreliable.", "The lowest plasmon is taken as the first energy at which ε₁ rises through zero with an ε₂ under 2, or under 5 if that zero is sharp. The strongest peak of energy loss can lie far higher. Over 8 eV ε₁ often grazes zero, so the plasmon can be many eV wide, and another zero could have counted. Its energy hasn't been tested against measurement."], "values": {"unscreened_plasma_energy_of_free_electrons_eV": 2.23, "least_unscreened_plasma_energy_over_polarisations_eV": 1.34, "polarisation_of_plasmon_and_onset": "in the direction in which the crystal conducts best", "lowest_plasmon_eV": 10.73, "interband_onset_eV": null, "reflectance_percent": {"450 nm": 48, "550 nm": 46, "633 nm": 42, "650 nm": 42}, "permittivity_at_633_nm": {"ε1": 13, "ε2": 13}, "interband_ε2": {"0.5 eV": 13, "0.75 eV": 12, "1 eV": 12, "1.25 eV": 13, "1.5 eV": 11, "2 eV": 14, "3 eV": 17, "5 eV": 6.7}, "colour_CIELAB": {"L*": 73, "a*": -2, "b*": -3, "C*": 3}, "sunlight_absorbed_by_an_opaque_piece_percent": 57, "daylight_through_a_10_nm_film_percent": 26, "width_of_hyperbolic_range_eV": 0.0, "absorption_of_a_small_sphere_in_water_um2_per_um3": {"400 to 700 nm": 11, "700 to 1350 nm": 4.8}, "mean_interband_ε2_from_800_to_2500_nm": 12}, "structure": {"cell": {"a": 17.197, "b": 4.845, "c": 8.374, "beta": 109.82}, "sites": [["Ba", "4i", 0.1277, 0, 0.5801], ["La", "2a", 0, 0, 0], ["In", "4i", 0.3297, 0, 0.0093], ["Bi", "4i", 0.2074, 0, 0.2165], ["Bi", "4i", 0.5047, 0, 0.7313]], "relaxed_in": "r²SCAN+rVV10", "starting_structure": "a calculated one from the Alexandria database"}, "ground_state": {"method": "r²SCAN+rVV10", "program": "dft", "energy_above_hull_meV_per_atom": 43, "magnetic_order": "none"}, "notes_on_the_results": {"notes": ["The free electrons' plasma energy is 2.23 eV (2.8 along b, 2.3 along a and 1.3 perpendicular to the ab plane). The plasmon is given for light polarised in the direction in which the crystal conducts best. That polarisation's ε₁ first rises through zero at 0.57 eV, but with an ε₂ of 14 that is too damped to count as a plasmon. The lowest zero that is sharp, or has little loss, is the plasmon at 10.73 eV.", "Up to 8 eV, the mean ε₂ of the transitions between bands has a local peak of 18 at 2.6 eV. For light polarised in the direction in which the crystal conducts best, the ε₂ of the transitions between bands is already over 1 at 0.3 eV, the lowest energy that is looked at, so no onset is given. A clear window, in which it stays under 1 just above the plasmon, is looked for only where the plasmon lies under 5 eV.", "At 633 nm, depending on the polarisation, the reflectance runs from 39 to 47%, a contrast of 8 points.", "The absorption of a small sphere of it in water has no strong, clear peak between 0.5 and 5 eV, but rises to 80 μm² per μm³ by 5 eV. The sphere's plasmon needs ε₁ near −3.5 and a small ε₂.", "From 3.19 eV to 3.63 eV, ε₁ is negative for one polarisation and positive for another, and that is the widest of several such stretches. But to count as hyperbolic it has to be larger in size than ε₂ in both, and no such range is 0.05 eV wide. Within that stretch it comes nearest at 3.29 eV, where ε is −1.8 + 20i nearly perpendicular to the ab plane and 1.1 + 13i at 5° from a."]}, "run_times": {"this_property": ["r²SCAN+rVV10 single point with independent-particle optics (9 atoms, 200 k-points, 100-point k-mesh for the optics, 169 bands, k·p interpolation between the k-points): 46 s on 16 vCPUs (AMD EPYC)."]}}